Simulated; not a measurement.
{"formula": "Lu3TaO7", "space_group": "Pnma", "property": "electric field gradients and quadrupole couplings", "method": {"name": "r²SCAN", "program": "dft", "known_error": "In our tests on 74 crystals, 83 quadrupole couplings of various elements lay typically 10% from the measured ones, and within 25% four times in five, though small ones can be far off."}, "notes": ["The gradients are for atoms at rest. Vzz is the tensor's principal value of largest size. A coupling is the size of eQVzz/h, for the isotope's tabulated quadrupole moment Q (Stone, IAEA, INDC(NDS)-0833, 2021). A site's number counts its element's sites in the structure's order.", "Spin–orbit coupling is left out, which can move the gradients at and beside Lu and Ta. In our tests it moved some heavy elements' by next to nothing, and Bi's in Bi₂Se₃ by over half.", "The remaining notes are on the crystal's structure and ground state.", "In a wide-gap oxide of Ti, V, Nb, Ta, Mo or W, the gap in r²SCAN is typically 0 to 15% below the measured edge of absorption, by our tests.", "With spin–orbit coupling a gap in r²SCAN is usually too narrow, so it needn't be nearer the real one than the gap without."], "caution": "The crystal's structure or ground state is in some doubt; see the notes after the results.", "values": {"sites": {"Lu1": {"Vzz_1e21_V_per_m2": 25.2, "asymmetry": 0.28, "isotope": "175Lu", "quadrupole_coupling_size_MHz": 2125, "highest_NQR_line_MHz": 452}, "Lu2": {"Vzz_1e21_V_per_m2": 19.3, "asymmetry": 0.74, "isotope": "175Lu", "quadrupole_coupling_size_MHz": 1627, "highest_NQR_line_MHz": 328}, "Ta": {"Vzz_1e21_V_per_m2": 20.6, "asymmetry": 0.3, "isotope": "181Ta", "quadrupole_coupling_size_MHz": 1579, "highest_NQR_line_MHz": 335}, "O1": {"Vzz_1e21_V_per_m2": 1.81, "asymmetry": 0.36, "Vzz_axis": "along b", "isotope": "17O", "quadrupole_coupling_size_MHz": 1.12, "highest_NQR_line_MHz": 0.327}, "O2": {"Vzz_1e21_V_per_m2": -1.1, "asymmetry": 0.65, "Vzz_axis": "at 68° to its shortest bond (to Ta)", "isotope": "17O", "quadrupole_coupling_size_MHz": 0.679, "highest_NQR_line_MHz": 0.19}, "O3": {"Vzz_1e21_V_per_m2": -1.48, "asymmetry": 0.35, "Vzz_axis": "at 29° to its shortest bond (to Ta)", "isotope": "17O", "quadrupole_coupling_size_MHz": 0.919, "highest_NQR_line_MHz": 0.269}, "O4": {"Vzz_1e21_V_per_m2": 1.29, "asymmetry": 0.63, "Vzz_axis": "at 78° to its shortest bond (to Lu)", "isotope": "17O", "quadrupole_coupling_size_MHz": 0.796, "highest_NQR_line_MHz": 0.224}}}, "structure": {"cell": {"a": 7.274, "b": 10.344, "c": 7.428}, "sites": [["Lu", "4c", 0.0177, 0.25, 0.2015], ["Lu", "8d", 0.2483, 0.021, 0.5322], ["Ta", "4c", 0.0024, 0.25, 0.7496], ["O", "4c", 0.2489, 0.25, 0.6552], ["O", "8d", 0.0401, 0.1239, 0.9558], ["O", "8d", 0.0433, 0.6082, 0.4098], ["O", "8d", 0.2405, 0.6158, 0.7681]], "relaxed_in": "r²SCAN", "starting_structure": "a calculated one from the Materials Project"}, "ground_state": {"method": "r²SCAN", "program": "dft", "energy_above_hull_meV_per_atom": 31, "magnetic_order": "none"}, "notes_on_the_results": {"notes": ["By Löwdin's projections, O1's p orbital along the axis of Vzz holds 1.65 electrons, and the two across it 1.66 each on average; O3's p orbital along the axis of Vzz holds 1.66 electrons, and the two across it 1.65 each on average; O4's p orbital along the axis of Vzz holds 1.67 electrons, and the two across it 1.68 each on average. These counts move charge from anions to cations, so they compare only between sites with like neighbours, and to about 0.03 electron. In our tests an imbalance of under 0.2 electron followed the gradient poorly.", "The remaining notes are on the crystal's structure and ground state.", "Another structure of this formula, one built by analogy with a form of Er₃TaO₇, in space group P-1, lies 22 meV per atom below the crystal.", "The ground state's band edges weren't searched for again with spin–orbit coupling, so its gap with that may be too wide."]}, "run_times": {"this_property": ["r²SCAN single point with electric field gradients (44 atoms, 72 k-points): 41 s on 16 vCPUs (Intel Xeon).", "r²SCAN single point (44 atoms, 72 k-points): 72 s on 16 vCPUs (Intel Xeon).", "Together these used 30 vCPU-minutes."]}}